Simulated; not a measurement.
{"formula": "CsKAgP", "space_group": "P2_1/m", "property": "relaxed structure and formation energy", "method": {"name": "r²SCAN+rVV10", "program": "dft"}, "notes": ["A learned potential took the relaxation's first steps, and DFT finished it. No distortion of lower symmetry was looked for, except any that an order of spins or orbitals brings, so the crystal may be unstable against one.", "The hull is built from a list of measured and predicted phases of these elements, in the same method. Most of those were relaxed by a learned potential and then loosely by DFT, which in a few left the potential's cell as it was.", "In our tests the cohesive energies of 22 transition metals missed by 0.4 eV per atom on average, and a compound carries its elements' errors in proportion.", "The formation energy is relative to bcc Cs, bcc K, fcc Ag and black P (measured enthalpies usually start from red P or else from white P, which lies higher).", "Our list of phases has no other structure of this formula, so none was compared.", "The gap in r²SCAN+rVV10 is typically 20 to 30% too narrow, by our tests."], "structure": {"cell": {"a": 6.231, "b": 5.99, "c": 6.854, "beta": 106.67}, "sites": [["Cs", "2e", 0.4443, 0.25, 0.8154], ["K", "2e", 0.7995, 0.25, 0.4966], ["Ag", "2a", 0, 0, 0], ["P", "2e", 0.2126, 0.25, 0.2679]], "relaxed_in": "r²SCAN+rVV10", "before_relaxation": {"source": "a calculated one from the Open Quantum Materials Database", "space_group": "P2_1/m", "cell": {"a": 6.51, "b": 6.173, "c": 6.69, "beta": 105.61}, "sites": [["Cs", "2e", 0.4591, 0.25, 0.8106], ["K", "2e", 0.8167, 0.25, 0.4842], ["Ag", "2a", 0, 0, 0], ["P", "2e", 0.2194, 0.25, 0.2594]]}}, "values": {"formation_energy_eV_per_atom": -0.429, "energy_above_hull_meV_per_atom": 9, "cohesive_energy_eV_per_atom": 2.53, "band_gap_eV": 1.32, "gap_is_direct": false, "least_direct_gap_eV": 1.33, "density_g_per_cm3": 4.21, "volume_Å3_per_atom": 30.63, "magnetic_order": "none", "dimensions_of_bonding": 3, "is_polar": false, "nearest_neighbours_Å": {"Ag–P": 2.44, "K–P": 3.38, "Cs–K": 3.53}, "neighbours": {"Cs": "4 K (1 at 3.53, 2 at 3.74 and 1 at 3.99 Å), 4 P (1 at 3.61, 1 at 3.78 and 2 at 3.82 Å), 4 Ag (2 at 3.65 and 2 at 3.68 Å) and 2 Cs at 3.85 Å", "K": "4 P (1 at 3.38, 2 at 3.41 and 1 at 3.54 Å), 4 Cs (1 at 3.53, 2 at 3.74 and 1 at 3.99 Å), 2 Ag at 3.64 Å and 2 K at 3.89 Å", "Ag": "2 P at 2.44 Å (180° apart), 2 Ag at 2.99 Å, 2 K at 3.64 Å and 4 Cs (2 at 3.65 and 2 at 3.68 Å)", "P": "2 Ag at 2.44 Å (76° apart), 4 K (1 at 3.38, 2 at 3.41 and 1 at 3.54 Å) and 4 Cs (1 at 3.61, 1 at 3.78 and 2 at 3.82 Å)"}, "lowest_mixture_of_other_formulas": [{"formula": "Cs2AgP", "space_group": "Cmcm", "share_of_atoms": 0.5, "formation_energy_eV_per_atom": -0.44, "structure_is_by_analogy": true}, {"formula": "K2AgP", "space_group": "Cmcm", "share_of_atoms": 0.5, "formation_energy_eV_per_atom": -0.438, "structure_is_from": "the Materials Project"}], "energy_above_that_mixture_meV_per_atom": 9}, "notes_on_the_results": {"notes": ["No moments survive from a start with parallel spins.", "The band gap is indirect, from the zone-boundary point k = (0, 0, 0.5) to Γ. The least direct gap lies at Γ. Here k is in the reciprocal axes of the conventional cell."], "on_the_method": {"known_error": "On compounds with a large volume per atom in our tests, it missed measured formation enthalpies by 0.06 eV per atom and volumes by 1.7% on average. Its competing phases and elements may have used any of our builds. Put on one zero, their energies agreed within 0.13 meV per atom in nine of ten, but about one magnetic run in fifty ended in another state."}}, "run_times": {"relaxation_and_ground_state": ["The learned potential PET-MAD, first guess at the structure, which DFT may not use (8 atoms): 13 s on 4 vCPUs (AMD EPYC).", "r²SCAN+rVV10 single point, 2 runs (8 atoms): 17 s (36 k-points, spin-polarised) and 36 s (160 k-points) on 4 vCPUs (Intel Xeon).", "r²SCAN+rVV10 relaxation (8 atoms, 36 k-points, 5 steps): 33 s on 4 vCPUs (Intel Xeon).", "r²SCAN+rVV10 single point with band energies (8 atoms, 36 k-points, bands at 114 k-points): 11 s on 16 vCPUs (Intel Xeon).", "r²SCAN+rVV10 single point with band energies (8 atoms, 36 k-points, bands at 24 k-points): 12 s on 4 vCPUs (Intel Xeon).", "Together these used 10 vCPU-minutes."]}}